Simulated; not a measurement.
{"subject": "Segregation of Ru in place of Ti to the coincidence interface of C54 TiSi2(001) with Ti-terminated TiN(111)", "series": ["Guests in place of Ti at the coincidence interface of C54 TiSi2(001) with Ti-terminated TiN(111), in which the guest changes", "Ru in place of Ti at the interfaces of TiSi2 (C54), in which the other material or the faces that meet changes"], "method": "Plane-wave PAW r²SCAN, at a cutoff of 510 eV, with no spin–orbit coupling, zero-point energy or entropy. The periodic cell has 259 sites and one guest for every 1.38 nm² of the interface, 12.6 Å from its images. Its size is fixed, and its second interface, whose atoms are held, is 13.0 Å away across the TiSi2. The learned potential PET-MAD proposed forms at the interface from 61 starts. r²SCAN relaxed 9 of those forms, mostly the likeliest to be lowest. The perfect crystal, in a cell of 96 sites, was searched likewise. Throughout, the perfect crystal included, the guest replaces one Ti atom. It may prefer another sort of site, which isn't compared here. A guest beside a vacancy wasn't tried, and a large one may lie lower there. Nor was it tried on the sites of the TiN or inside that, where it may lie lower. Relaxations ran to 0.015 eV/Å, looser than the program's default, on 4 k-points with a Gaussian smearing of 0.25 eV. Each energy is a single point on 19 k-points, at a smearing of 0.15 eV, with a search for lower electronic states, extrapolated to no smearing. In those the program solves a few k-points and interpolates to the rest, which isn't its default, and the search's trials take a coarser mesh. The other cells' meshes are about as dense. The other methods are such single points on r²SCAN's lowest structures, scaled to their own volume of TiSi2: PBEsol (480 eV, lengths × 0.996) and RPBE (480 eV, lengths × 1.0114). Neighbours are an element's atoms up to 1.25 times as far as its nearest. A Bader charge is left out where the program warned that the basins are ill-defined. A segregation energy is a form's energy less that of the guest's lowest form in the perfect crystal, so a negative one means that the interface binds it. Whether the guest would dissolve or precipitate isn't tested.", "known_errors": "In our tests on 6 cases at interfaces, twice the area moved the lowest segregation energy by 0.04 eV on average (8% of the mean size, and at most 0.11 eV), and the change in the work of separation by 0.07 eV on average (8% of the mean size, and at most 0.18 eV). Harder searches on other potentials found a form over 0.05 eV lower, in the bulk or at the interface, in none of 20 random cases, and on the faces in 4 of 20. None of those tests had a compound wire or SiO2. ", "lab_check": "Too few measurements could be compared to pass or fail our segregation energies at interfaces. Against the only one, a loosely measured enthalpy at Al's interface with Al₂O₃, r²SCAN bound the guest too weakly, by 57% of the measured size.", "clean_interface": {"method": "r²SCAN", "surface_cells_of_wire_and_partner": [7, 19], "angle_between_their_shortest_lattice_vectors_deg": 4.2, "wire_strain_percent": 0, "partner_principal_strains_percent": [-3.1, -3.6], "wire_thickness_A": 13.0, "partner_thickness_A": 9.7, "wire_atoms_in_a_full_layer": 21, "wire_atoms_added_at_the_interface": 0, "wires_outer_layers": [{"atoms": 21, "spacing_from_the_partners_first_layer_A": 2.31}], "pairs_across_the_interface": {"Si-N": {"shortest_A": 3.43}, "Si-Ti": {"shortest_A": 2.47, "within_3.25_A": {"pairs_per_nm2": 26.2, "mean_A": 2.76}}, "Ti-N": {"shortest_A": 3.65}, "Ti-Ti": {"shortest_A": 2.58, "within_3.84_A": {"pairs_per_nm2": 21.8, "mean_A": 3.21}}}, "work_of_separation_J_m2": 3.96, "work_of_parting_one_layer_within_the_wire_J_m2": 2.94, "doubts": ["Some of these results are doubtful; see the notes after them."], "found_by": "learned potentials' searches over translations and the number of the wire's formula units, with the lowest forms relaxed in r²SCAN. The orientation and termination were chosen, and the interface was kept sharp.", "notes_on_the_results": {"doubts": ["It has an electronic state 0.27 eV a cell below the one in which it was relaxed."]}}, "doubts": ["Some of these results are doubtful; see the notes after them."], "in_the_perfect_crystal": [{"form": "in place of Ti", "r²SCAN": {"site_without_the_guest": {"neighbours": "10 Si at a mean 2.67 Å and 4 Ti at a mean 3.19 Å", "Voronoi_volume_A3": 14.0}, "guest_to_neighbours_A": {"Si": [2.53, 2.53, 2.53, 2.53, 2.77, 2.77, 2.77, 2.77, 2.79, 2.8], "Ti": [3.2, 3.2, 3.21, 3.21]}, "guest_Voronoi_volume_A3": 14.1, "largest_move_of_the_host_A": 0.05, "guest_Bader_charge_e": -0.68, "guest_Hirshfeld_moment_muB": 0.0}, "PBEsol": {"guest_Hirshfeld_moment_muB": 0.0}, "RPBE": {"guest_Hirshfeld_moment_muB": 0.0}}], "at_the_interface": [{"form": "in place of Ti, 1.3 Å from the plane", "such_places_per_nm2": 0.73, "r²SCAN": {"site_without_the_guest": {"neighbours": "8 Si at a mean 2.69 Å and 5 Ti at a mean 3.05 Å", "Voronoi_volume_A3": 14.8}, "guest_to_neighbours_A": {"Si": [2.39, 2.41, 2.43, 2.45, 2.46, 2.96], "Ti": [2.91, 3.01, 3.07, 3.09, 3.1]}, "guest_Voronoi_volume_A3": 13.9, "largest_move_of_the_host_A": 0.53, "guest_Bader_charge_e": -1.27, "guest_Hirshfeld_moment_muB": 0.0, "segregation_energy_eV": -1.13}, "PBEsol": {"guest_Hirshfeld_moment_muB": 0.0}, "RPBE": {"guest_Hirshfeld_moment_muB": 0.0}}, {"form": "in place of Ti, 1.3 Å from the plane", "such_places_per_nm2": 0.73, "r²SCAN": {"site_without_the_guest": {"neighbours": "8 Si at a mean 2.67 Å and 5 Ti at a mean 3.04 Å", "Voronoi_volume_A3": 14.6}, "guest_to_neighbours_A": {"Si": [2.39, 2.42, 2.47, 2.5, 2.51, 2.86, 2.98], "Ti": [2.86, 3.0, 3.11, 3.12, 3.12]}, "guest_Voronoi_volume_A3": 14.0, "largest_move_of_the_host_A": 0.37, "guest_Hirshfeld_moment_muB": 0.0, "segregation_energy_eV": -0.98}}, {"form": "in place of Ti, 1.2 Å from the plane", "such_places_per_nm2": 0.73, "r²SCAN": {"site_without_the_guest": {"neighbours": "8 Si at a mean 2.71 Å and 4 Ti at a mean 2.99 Å", "Voronoi_volume_A3": 15.0}, "guest_to_neighbours_A": {"Si": [2.4, 2.46, 2.54, 2.6, 2.61, 2.69, 2.72], "Ti": [2.67, 3.06, 3.13, 3.14]}, "guest_Voronoi_volume_A3": 14.1, "largest_move_of_the_host_A": 0.38, "guest_Bader_charge_e": -1.17, "guest_Hirshfeld_moment_muB": 0.0, "segregation_energy_eV": -0.96}}, {"form": "in place of Ti, 1.3 Å from the plane", "such_places_per_nm2": 0.73, "r²SCAN": {"site_without_the_guest": {"neighbours": "8 Si at a mean 2.71 Å and 4 Ti at a mean 2.98 Å", "Voronoi_volume_A3": 15.0}, "guest_to_neighbours_A": {"Si": [2.41, 2.45, 2.54, 2.6, 2.61, 2.68], "Ti": [2.66, 3.07, 3.1, 3.11]}, "guest_Voronoi_volume_A3": 14.7, "largest_move_of_the_host_A": 0.14, "guest_Bader_charge_e": -1.12, "guest_Hirshfeld_moment_muB": 0.0, "segregation_energy_eV": -0.92}}, {"form": "in place of Ti, 1.2 Å from the plane", "such_places_per_nm2": 0.73, "r²SCAN": {"site_without_the_guest": {"neighbours": "8 Si at a mean 2.73 Å and 2 Ti at a mean 2.80 Å", "Voronoi_volume_A3": 15.3}, "guest_to_neighbours_A": {"Si": [2.4, 2.43, 2.55, 2.69, 2.71, 2.75, 2.92, 2.94], "Ti": [2.57, 3.01, 3.18]}, "guest_Voronoi_volume_A3": 14.4, "largest_move_of_the_host_A": 0.19, "guest_Bader_charge_e": -1.04, "guest_Hirshfeld_moment_muB": 0.0, "segregation_energy_eV": -0.83}}, {"form": "in place of Ti, 1.2 Å from the plane (the roomiest site)", "such_places_per_nm2": 0.73, "r²SCAN": {"site_without_the_guest": {"neighbours": "8 Si at a mean 2.73 Å and 2 Ti at a mean 2.80 Å", "Voronoi_volume_A3": 15.4}, "guest_to_neighbours_A": {"Si": [2.43, 2.43, 2.56, 2.66, 2.66, 2.69, 2.95], "Ti": [2.57, 2.97]}, "guest_Voronoi_volume_A3": 14.5, "largest_move_of_the_host_A": 0.2, "guest_Bader_charge_e": -1.02, "guest_Hirshfeld_moment_muB": 0.01, "segregation_energy_eV": -0.74}}, {"form": "in place of Ti, 3.4 Å from the plane (the tightest site)", "such_places_per_nm2": 0.73, "r²SCAN": {"site_without_the_guest": {"neighbours": "10 Si at a mean 2.67 Å and 4 Ti at a mean 3.17 Å", "Voronoi_volume_A3": 13.9}, "guest_to_neighbours_A": {"Si": [2.41, 2.47, 2.5, 2.63, 2.64, 2.72, 2.78, 2.8, 2.84, 2.94], "Ti": [3.11, 3.19, 3.21, 3.22]}, "guest_Voronoi_volume_A3": 13.9, "largest_move_of_the_host_A": 0.13, "guest_Bader_charge_e": -0.77, "guest_Hirshfeld_moment_muB": 0.01, "segregation_energy_eV": -0.31}}], "lowest_form": {"segregation_energy_eV": {"r²SCAN": -1.13, "PBEsol": -1.01, "RPBE": -1.02}, "agreement": "The methods agree on the sign. In r²SCAN, PBEsol and RPBE the interface binds the guest. They span 0.12 eV, or 11% of the largest."}, "cohesion": {"method": "The cell is parted between its two materials by 13 Å of vacuum, with a dipole correction, and relaxed. The change in the work of separation is the guest's energy on the faces less that in its lowest form at the interface (Rice and Wang's measure), so a positive one strengthens it and a negative one embrittles it. This is ideal brittle parting, with no plasticity, and it matters only as far as the guest gathers there. r²SCAN relaxed 7 of the potential's forms on the faces. The two materials stay joined at the cell's second interface.", "lab_check": "This sort missed its lab check, of the sign of a guest's effect on adhesion. With the guest in the lowest form that counted on either face, r²SCAN (in some cases r²SCAN+rVV10) had the right sign in 12 of 13 cases where it lowers a measured adhesion, and in 6 of 11 where it raises one (3 of 11 before we found values on oxides' faces unsound, and stopped counting them). With the guest kept on the wire's face those were 9 of 13 and 9 of 11. Most of the measurements are loose, and a bare face can be far more reactive than a real one.", "doubts": ["Some of these results are doubtful; see the notes after them."], "with_the_guest_on_the_face_of_the_wire": {"form": "in place of Ti, 0.5 Å beneath the outermost plane of the face of TiSi2, though open to the vacuum", "r²SCAN": {"site_without_the_guest": {"neighbours": "8 Si at a mean 2.72 Å and 2 Ti at a mean 3.10 Å"}, "guest_off_that_site_A": 0.37, "guest_to_neighbours_A": {"Si": [2.34, 2.35, 2.56, 2.56, 2.56, 2.56, 2.57, 2.58], "Ti": [3.0, 3.0]}, "largest_move_of_the_host_A": 0.44, "guest_Bader_charge_e": -1.12, "guest_Hirshfeld_moment_muB": 0.0, "change_in_work_function_eV": 0.16}, "PBEsol": {"guest_Hirshfeld_moment_muB": 0.0}, "RPBE": {"guest_Hirshfeld_moment_muB": 0.0}}, "with_the_guest_on_the_face_of_the_other_material": {"form": "1.8 Å beyond the outermost plane of the face of TiN, with one Ti site left empty on the other face", "r²SCAN": {"site_without_the_guest": {"neighbours": "8 Si at a mean 2.70 Å and 2 Ti at a mean 3.18 Å"}, "guest_to_neighbours_A": {"Ti": [2.39, 2.39, 2.39]}, "largest_move_of_the_host_A": 0.43, "guest_Bader_charge_e": -1.2, "guest_Hirshfeld_moment_muB": 0.17, "change_in_work_function_eV": -0.18, "segregation_energy_eV": 1.15}, "PBEsol": {"guest_Hirshfeld_moment_muB": 0.06}, "RPBE": {"guest_Hirshfeld_moment_muB": 0.1}, "change_in_work_of_separation_eV_per_guest": {"r²SCAN": 2.28, "PBEsol": 2.33, "RPBE": 1.82}}, "notes_on_the_results": {"doubts": ["In r²SCAN, PBEsol and RPBE, on the faces, the cell without the guest is magnetic, and the guest can change its moments.", "The clean TiSi2 parts more easily within itself, so this isn't where the joint would break, and its own atoms may also gain by staying on the other face."]}}, "structure": {"about": "The lowest form at the interface, relaxed in r²SCAN, in Å, from the guest outwards. The interface is normal to z.", "cell": [[11.873, 4.132, 0.0], [2.315, 12.397, 0.0], [-0.488, -0.307, 22.745]], "atoms": "Ru 0.00 0.00 0.00; Si -1.27 0.65 -1.91; Si 1.27 -0.68 -1.93; Si 2.04 -1.28 0.37; Si 0.06 2.44 0.28; Si -2.09 -1.29 0.23; Ti -1.14 0.92 2.51; Si -2.49 1.54 0.40; Ti 0.12 -1.67 2.50; Si 2.59 1.53 0.28; Ti 1.25 2.03 -1.93; Ti -1.15 -2.13 -1.92; Ti 1.71 0.65 2.50; Si -0.02 -3.10 0.35; N 0.21 -0.03 3.72; Si -3.46 -0.71 -1.89; Si -1.09 3.39 -1.85; Si 3.53 0.62 -1.86; Ti -2.89 -1.53 2.55; Si 1.20 -3.48 -1.90; Si -1.15 -0.72 -4.03; Si 1.15 0.65 -4.05; Ti 0.44 3.40 2.55; Ti 3.06 -1.94 2.57; Ti 3.56 -2.10 -1.79; Ti -3.55 2.04 -1.88; N -2.65 0.17 3.72; N -1.40 -2.40 3.72; N -1.03 2.57 3.75; Ti -1.20 2.05 -4.04; Ti 1.20 -2.11 -4.04; Ti -4.73 -0.03 0.19; Ti -2.45 -4.06 0.20; N 1.81 2.35 3.73; Ti 4.77 -0.14 0.23; N 1.48 -2.63 3.72; Ti 2.46 4.12 0.16; Ti -2.27 4.24 0.22; Ti 2.52 -4.15 0.14; N 3.08 -0.25 3.76; Ti -4.04 1.14 2.60; Ti -2.44 3.48 2.69; Ti -1.48 -4.08 2.63; Ti 1.33 -4.30 2.56; Ti -1.29 -0.76 4.96; Ti 3.31 3.04 2.58; Si 1.16 4.74 -1.89; Ti 0.32 1.64 4.97; Ti 1.60 -0.97 4.96; Si -1.11 -4.86 -1.84; Si -3.59 -3.46 -1.89; Ti 4.59 0.51 2.71; Si 3.63 3.44 -1.94; Si 1.21 3.42 -4.05; Si 3.62 -0.73 -4.00; Si -4.77 2.61 0.38; Si -3.62 0.64 -4.03; Si -4.78 -2.65 0.41; Si 0.28 5.46 0.40; Si -1.21 -3.53 -4.03; Si 4.81 2.76 0.42; Si 4.81 -2.85 0.37; Si 0.31 -5.60 0.38; Ti 3.56 2.01 -4.03; Ti -3.56 -2.11 -4.03; Ti -2.54 1.84 4.99; Ti -0.02 -3.36 4.98; Ti 3.20 1.42 5.01; N -3.96 2.80 3.78; N -4.30 -2.24 3.80; N 0.53 5.00 3.79; Si 0.01 1.34 -6.16; N -0.13 -5.05 3.78; Si -0.04 -1.45 -6.16; Si -1.26 4.77 -3.99; Ti -5.66 -1.28 2.63; Si -3.54 3.44 -4.04; Si 3.55 -3.48 -4.03; N -1.16 0.91 6.26; N 4.70 2.17 3.82; Ti -4.41 -3.92 2.56; Si 1.26 -4.82 -4.09; N 4.39 -2.86 3.79; N 0.09 -1.69 6.25; Ti -4.15 -0.53 4.98; Ti -5.90 -2.08 -1.84; N 1.70 0.70 6.27; Ti 2.02 5.68 2.59; Ti -2.90 -3.14 5.00; Ti 2.37 -0.08 -6.15; Ti -2.38 -0.03 -6.16; Ti -0.92 4.24 5.01; Ti 1.94 4.02 4.98; Ti 2.86 -3.58 4.95; Ti 4.47 -1.19 5.01; N -3.01 -4.80 3.79; N 3.45 4.75 3.73; N -2.77 -1.48 6.26; Si 2.33 2.69 -6.14; N 0.45 3.30 6.27; Si -2.35 -2.79 -6.14; N 2.97 -1.91 6.25; Si 3.52 4.77 -4.05; Si -3.49 -4.86 -3.97; Si -2.45 2.71 -6.20; Si 2.42 -2.81 -6.21; Si -4.72 -5.49 0.43; Si 4.82 5.50 -0.04; Ti -3.49 -6.25 -1.78; Ti -0.03 4.08 -6.16; Ti 3.54 6.19 -1.99; Ti 1.17 6.16 -4.01; Ti -0.01 -4.18 -6.19; N -4.05 1.13 6.25; Ti 0.22 -0.03 7.55; N -2.43 3.52 6.27; N -1.51 -4.08 6.28; Ti -3.20 -6.44 2.60; N 1.36 -4.31 6.24; N 3.32 3.09 6.28; Ti 4.95 5.47 2.45; N 4.60 0.48 6.29; Ti -1.63 -5.76 5.01; Si -5.86 -4.85 -1.84; Si 4.78 1.31 -6.14; Si 4.71 -1.47 -6.16; Si -4.72 1.36 -6.20; Si 5.98 4.78 -1.99; Ti 4.81 3.82 4.99; Si -4.78 -1.42 -6.15; Si 5.96 3.39 -4.04; Ti -2.65 0.19 7.53; Si -5.98 -3.51 -3.98; Ti -1.06 2.58 7.55; Ti -1.39 -2.41 7.57; Ti 1.47 -2.63 7.51; Ti 3.09 -0.24 7.53; Ti 1.83 2.37 7.58; Ti -5.77 -2.91 5.03; Ti -0.04 -0.05 -8.26; N -5.90 -4.59 3.81; N -5.67 -1.26 6.28; N -4.39 -3.87 6.29; Si 2.37 5.50 -6.15; N 6.31 4.54 3.76; Si -2.42 -5.61 -6.12; Si 2.39 1.33 -8.25; N 2.07 5.69 6.27; Si -0.06 2.67 -8.31; Ti -4.52 -5.54 5.01; Si -2.46 -1.45 -8.25; Si 2.27 -1.44 -8.34; Si -0.01 -2.77 -8.32; Ti 4.74 4.09 -6.15; Si -2.36 1.34 -8.35; Ti -4.75 -4.19 -6.11; Ti 3.56 6.42 4.96; N -1.26 -0.73 8.80; N 0.34 1.63 8.77; Ti -3.93 2.80 7.52; Ti -4.26 -2.20 7.56; N 1.57 -0.98 8.77; Ti -5.99 -6.25 2.58; Ti 0.57 4.97 7.55; Ti -0.13 -5.03 7.54; Ti 4.37 -2.85 7.51; Ti 4.70 2.14 7.58; N -2.55 1.87 8.76; Ti -5.55 0.39 7.51; N 0.02 -3.39 8.75; N -4.64 -7.22 3.81; Ti -3.00 -4.80 7.58; Ti -5.91 -6.24 -4.00; Ti 5.92 6.17 -4.09; N 3.20 1.43 8.81; Ti 2.30 4.10 -8.25; N 5.05 7.14 3.72; Ti -2.39 -4.21 -8.23; N -3.13 -6.47 6.29; Ti 4.71 -0.06 -8.33; Ti 3.44 4.75 7.56; Ti -4.78 -0.06 -8.34; Ti -2.41 4.08 -8.41; N 4.93 5.48 6.25; N -4.15 -0.55 8.73; Ti 2.33 -4.18 -8.42; N -2.89 -3.13 8.82; N -0.95 4.25 8.79; Si 6.00 7.52 -1.95; Si -5.93 -7.64 -1.85; N 2.88 -3.58 8.72; Si 4.71 2.68 -8.23; N 1.95 4.01 8.83; N 4.51 -1.19 8.75; Si -4.79 -2.80 -8.22; Si -0.03 5.46 -8.33; Si 4.77 -2.78 -8.36; Si -4.85 2.68 -8.36; Si -0.06 -5.57 -8.35; Ti -1.17 0.99 10.00; Ti 1.70 0.65 9.98; Ti 0.11 -1.78 10.01; Ti 6.44 6.21 4.96; Si 4.66 6.84 -6.22; Si -4.70 -6.94 -6.17; Ti 3.00 -1.89 9.81; Ti -2.75 -1.43 9.98; Ti 0.38 3.29 9.97; Si 1.14 -0.57 -10.47; Si -1.31 0.45 -10.46; N -1.62 -5.74 8.76; Ti 6.57 7.92 2.55; Ti -5.89 -4.59 7.57; Ti 1.27 2.06 -10.35; Ti -4.06 1.11 9.82; Ti -1.35 -2.19 -10.38; N -6.00 -6.25 6.28; N 4.82 3.83 8.78; Ti -1.46 -4.07 9.96; Ti -2.52 3.56 9.94; N -5.76 -2.92 8.79; Ti 1.45 -4.35 9.93; Ti 4.60 0.46 9.94; Si 4.75 5.43 -8.30; Si -4.84 -5.55 -8.25; Ti 3.38 3.10 10.08; Si -0.97 3.23 -10.62; Si 0.86 -3.44 -10.60; Si 3.56 0.51 -10.61; Ti -6.14 -7.93 5.01; Ti 3.45 -2.26 -10.44; Ti -3.58 2.12 -10.44; Si -3.67 -0.73 -10.61; N -4.50 -5.53 8.81; Si 3.56 3.45 -10.21; Si -3.67 -3.57 -10.20; N 3.56 6.41 8.75; Ti -4.62 -7.20 7.57; Ti -5.66 -1.23 9.92; Ti 5.07 7.15 7.52; Ti 2.03 5.69 9.92; Ti -4.41 -3.87 10.08; Si 1.23 4.86 -10.58; Si -1.42 -4.95 -10.56; N 6.55 7.87 6.25; Ti 5.87 2.00 -10.37; Ti -3.09 -6.47 9.96; Ti 4.96 5.54 9.98; Ti 7.08 8.22 -6.20; N 6.44 6.20 8.73; Ti 3.59 6.12 -10.39; Ti -3.72 -6.29 -10.36; Si 5.92 4.64 -10.59; Si -5.98 -4.76 -10.59; Ti -6.02 -6.30 9.99; N -6.15 -7.92 8.73; Si 5.86 7.45 -10.62; Ti 6.56 7.88 9.96; Si -6.02 -7.59 -10.59"}, "notes_on_the_results": {"doubts": ["In r²SCAN, at the interface, the final single point has forces of up to 0.46 eV/Å, so the form may lie somewhat lower.", "In r²SCAN, PBEsol and RPBE, at the interface, the cell without the guest is magnetic, which may be an artefact."]}, "run_times": ["relaxations with the learned potential PET-MAD, which propose the guest's sites, 3 runs (96 to 259 atoms): 68 to 648 s each on 16 vCPUs (AMD EPYC, Intel Xeon).", "r²SCAN relaxation, 2 runs (96 atoms): 71 to 163 s each on 8 vCPUs (AMD EPYC, AMD EPYC 9755).", "r²SCAN single point, with a search for lower electronic states, in the DFT code, 2 runs (96 atoms): 318 to 450 s each on 8 vCPUs (AMD EPYC, AMD EPYC 9755).", "PBEsol stresses of the perfect crystal, for its lattice, in the DFT code (6 atoms): 76 s on 16 vCPUs (AMD EPYC).", "PBEsol single point, with a search for lower electronic states, in the DFT code, 2 runs (96 atoms): 164 to 182 s each on 8 vCPUs (AMD EPYC).", "RPBE stresses of the perfect crystal, for its lattice, in the DFT code (6 atoms): 59 s on 16 vCPUs (AMD EPYC).", "RPBE single point, with a search for lower electronic states, in the DFT code, 2 runs (96 atoms): 148 to 308 s each on 8 vCPUs (AMD EPYC, AMD EPYC 9755).", "r²SCAN relaxation, 2 runs (259 atoms): 18 to 73 s each on one H200.", "r²SCAN relaxation, 10 runs (259 atoms): 358 to 1,016 s each on 16 vCPUs (AMD EPYC, Intel Xeon, Intel Xeon 6975P-C).", "r²SCAN single point, with a search for lower electronic states, in the DFT code, 2 runs (259 atoms): 107 to 141 s each on one H200.", "r²SCAN relaxation, 11 runs (259 atoms): 20 to 171 s each on one H100.", "r²SCAN single point, with a search for lower electronic states, in the DFT code, 10 runs (259 atoms): 101 to 146 s each on one H100.", "PBEsol single point, with a search for lower electronic states, in the DFT code, 4 runs (259 atoms): 122 to 215 s each on one H100.", "PBEsol single point, with a search for lower electronic states, in the DFT code, 2 runs (259 atoms): 117 to 216 s each on one H200.", "RPBE single point, with a search for lower electronic states, in the DFT code, 4 runs (259 atoms): 64 to 84 s each on one H100.", "RPBE single point, with a search for lower electronic states, in the DFT code, 2 runs (259 atoms): 80 to 159 s each on one H200."]}